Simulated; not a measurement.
{"formula": "TiVRu", "space_group": "P3m1", "property": "orbital make-up of the electronic states", "method": {"name": "r²SCAN, with Löwdin's projections of the states", "program": "our DFT code", "known_error": "In our tests on 61 crystals, our DFT code and VASP agreed within 0.05 eV on a centre and 1 point on a share nine times in ten, but another choice of orbitals often changes a share by 10 to 60% of itself, and typically moves a centre by 0.1 eV, or by 0.3 for an early metal's d and 0.7 for a metal's p."}, "notes": ["Our DFT code projects the states on free atoms' orbitals, made orthogonal by Löwdin's method, and our own script averages over energy, so counts and shares are approximate.", "A shell's centre is the mean energy of the middle 80% of its filled states, over all its element's atoms, and its marks are the means around their 10% and 90% points. Its count includes its share of the bonds, so a formally empty shell has one too.", "Energies are from the Fermi level, and states are counted down to −12 eV, or −17 for Ti 3d and V 3d. A shell may have gaps between its marks, so its centre is a mean and needn't be a level. Weight in a distant band can pull a mark far out, and the centre too.", "Densities of states are of both spins, and are converged to about 5%, except beside narrow peaks and in dips. Those at the Fermi level are averaged over about 0.1 eV, so beside a steep edge they take in its tail.", "The rest of the states lies in shells that aren't named, such as most elements' outer s, or in no orbital, as between the atoms. Most metals' empty p shells aren't projected on, so their neighbours' counts and shares take in part of that weight.", "The remaining notes are on the crystal's structure and ground state.", "r²SCAN can give a metal moments that are too large, or that the real one lacks, and can choose the wrong order."], "structure": {"cell": {"a": 4.298, "c": 5.329}, "sites": [["Ti", "1a", 0, 0, 0], ["Ti", "1b", "1/3", "2/3", 0.3345], ["V", "1a", 0, 0, 0.51], ["V", "1c", "2/3", "1/3", 0.6725], ["Ru", "1b", "1/3", "2/3", 0.8283], ["Ru", "1c", "2/3", "1/3", 0.1726]], "relaxed_in": "r²SCAN", "starting_structure": "a calculated one from the Alexandria database"}, "values": {"filled_shells": {"Ti 3d": {"electrons_per_atom": 2.9, "centre_eV": -2.19, "lower_mark_eV": -4.1, "upper_mark_eV": -0.5}, "V 3d": {"electrons_per_atom": 3.9, "centre_eV": -1.75, "lower_mark_eV": -3.7, "upper_mark_eV": -0.4}, "Ru 4d": {"electrons_per_atom": 7.4, "centre_eV": -2.96, "lower_mark_eV": -4.3, "upper_mark_eV": -1.5}}, "states_at_the_fermi_level_per_eV_per_atom": 0.74, "mean_states_per_eV_per_atom_in_ranges_from_the_fermi_level": {"−1.5 to 0 eV": 0.97, "−0.3 to 0 eV": 0.66, "0 to 0.3 eV": 0.69, "0 to 1.5 eV": 1.01}, "shares_at_the_fermi_level_percent": {"V 3d": 46, "Ti 3d": 29, "Ru 4d": 12, "the rest": 13}, "states_at_the_fermi_level_per_eV_per_atom_of_its_element": {"Ti 3d": 0.65, "V 3d": 1.02, "Ru 4d": 0.28}}, "ground_state": {"method": "r²SCAN", "program": "our DFT code", "energy_above_hull_meV_per_atom": 64, "magnetic_order": "antiferromagnetic"}, "notes_on_the_results": {"notes": ["Within 1.5 eV of the Fermi level the density of states, per eV and atom and averaged over about 0.1 eV, is highest (1.94) at +1.20 eV. Within 1.5 eV of the Fermi level it is lowest (0.36) at +0.45 eV."]}, "run_times": {"this_property": ["Our DFT code, r²SCAN single point with density of states (12 atoms, 400 k-points, 2,268-point k-mesh for the density of states, spin-polarised): 1.9 min on 16 vCPUs (Intel Xeon)."]}}